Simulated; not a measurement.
{"fragment": "Ni(tmeda)Cl", "formula": "NiC6H16N2Cl", "abbreviations": {"tmeda": "tetramethylethylenediamine, C6H16N2"}, "face": "NiAl(110)", "about": "Part of a network of reactions for the thermal atomic layer deposition of NiAl on itself. The slab was cut from the crystal at rev-vdW-DF2's lattice (a = 2.881 Å), and is 6.2 Å thick, with its lowest 50% of atoms held and Al and Ni outermost. In rev-vdW-DF2 it had the lowest surface energy of 8 endings of 5 low-index faces that aren't polar, each in its smallest cell, at chemical potentials midway between those of the film's equilibria with its two neighbouring solids. In rev-vdW-DF2's tests of this slab with Cl, CO and an adatom, a finer k-mesh than the energies' moved an energy of adsorption by up to 0.02 eV (1.2%), a wider cell (where the site was the same) by 0.01 eV (1.1%), and more held layers by 0.04 eV (2.9%), where the percentages are of those energies' mean size.", "method": "Plane-wave PAW DFT. rev-vdW-DF2 made the structures and vibrations, from starts that learned potentials proposed, and r²SCAN+rVV10, optB88-vdW and RPBE are single points on those structures. optB88-vdW is close kin to rev-vdW-DF2, so their agreement shows little, and RPBE has no dispersion, so it binds large fragments too weakly. A star marks what is adsorbed. Each fragment is alone in its cell on a clean face, where a film that grows is crowded and rough. Energies are electronic, with no zero-point energy unless they say so. The slab is Al56Ni56, with its lowest 56 atoms held, in a cell of 1.64 nm² by 25 Å, with a dipole correction. Its k-mesh is 2×2 shifted for structures and 3×3 for energies, which are extrapolated from a Gaussian smearing of 0.2 eV. Each energy had a search for lower electronic states. rev-vdW-DF2's also tested for a magnet, and the other methods have spin only where it found one. Free molecules and solids were relaxed in rev-vdW-DF2 too, in cells and meshes of their own, and each method has one cutoff for them and the slab. Atoms count as bonded within 1.22 times the sum of their covalent radii plus 0.1 Å, and hollows of different stacking aren't told apart. Wavenumbers are with the slab held still, so by the reduced mass the stretch of a bond to one of its atoms is too low, by up to about half where that atom is much the lighter.", "search": "The learned potential PET-MAD relaxed 112 starts, which were made by docking it at random sites. It then tried 96 changes to the lowest. Another learned potential relaxed 144 more starts. DFT relaxed 7 of the proposed structures. Its state came from none of those searches' starts, but from a second search or a saddle's descent.", "known_errors": ["Against 9 binding energies of H, O and small molecules on Ru, Rh and Ir, derived from measurements, the mean absolute error was 0.33 eV (29% of the mean size) in rev-vdW-DF2, 0.49 (43%) in r²SCAN+rVV10, 0.33 (29%) in optB88-vdW and 0.29 (25%) in RPBE. In rev-vdW-DF2, all of them were too strong. RPBE's error is mostly that of NH₃ and two alkanes, which it binds too weakly or not at all. In rev-vdW-DF2, 7 differences between them of over 0.2 eV (0.61 on average) were 25% off, and 100% had the right sign. So rev-vdW-DF2 missed our pass mark (0.2 eV and 25%, with differences under 50% off and 85% right in sign). Trends between faces are barely tested. No measured case had a halogen, a precursor or a large ligand, or was on Mo or a compound.", "In all 26 whole reactions that were checked against tabulated enthalpies (of metal halides, carbonyls and RuO₄), all four methods put the way from the gaseous precursor to the film too far uphill, by a mean 1.6 to 1.9 eV a molecule (47% to 57% of the mean size). Their spread doesn't show this error, and how it's shared among the steps is unknown.", "A random 75 early fragments were searched again, about three times as hard and from another seed. In rev-vdW-DF2 that found a state over 0.1 eV lower (3% of a mean formation energy) in 6 of them, by at most 0.8 eV. The larger ones among them had had about 50 to 65 starts on PET-MAD, where later ones have 112."], "first_starts_that_became_something_else_on_PET-MAD": {"Ni(tmeda)* + Cl*": 89}, "formation_energy_eV": {"reaction": "Ni(solid) + 6 CH4(g) + 2 NH3(g) + HCl(g) → Ni(tmeda)Cl* + 7.5 H2(g)", "rev-vdW-DF2": 3.56, "r²SCAN+rVV10": 4.11, "optB88-vdW": 3.31, "RPBE": 6.77, "range": "3.46 eV, 78% of their mean size (0.80 eV without RPBE)", "signs": "agree"}, "in_rev-vdW-DF2": {"bonded": "Ni to 2 Al and 2 Ni; N to 1 Al; Cl to 1 Ni", "bonds_to_the_slab_Å": {"Ni1–Al(s)": [2.31, 2.33], "Ni1–Ni(s)": [2.55, 2.74], "N6–Al(s)": [2.28], "Cl26–Ni(s)": [2.35]}, "own_bonds_Å": {"C2–N6": 1.48, "N6–C7": 1.48, "N6–C11": 1.49, "C11–C14": 1.52, "Ni1–N17": 2.06, "C14–N17": 1.48, "N17–C18": 1.48, "N17–C22": 1.48, "Ni1–Cl26": 2.24}, "bader_charge_e": -0.98, "bader_charges_e": {"Ni1": -0.41, "C2": 0.27, "N6": -1.07, "C7": 0.28, "C11": 0.28, "C14": 0.29, "N17": -0.93, "C18": 0.28, "C22": 0.29, "Cl26": -0.57}, "work_function_eV": {"clean": 4.87, "with_it": 3.69}, "d_band_centre_of_the_bonded_atoms_when_clean_eV": -1.54, "largest_move_of_a_slab_atom_Å": 0.34, "wavenumbers_cm-1": "53 58 60 67 106 131 138 147 150 162 194 211 215 245 257 265 279 295 303 315 334 345 438 441 463 494 514 782 806 846 971 976 1000 1009 1056 1059 1077 1088 1124 1134 1173 1176 1223 1227 1268 1305 1329 1376 1384 1392 1408 1409 1419 1424 1428 1429 1435 1440 1443 1448 1451 1459 2870 2887 2888 2893 2899 2904 2929 2943 2980 2986 3003 3012 3016 3032 3035 3056", "poses_and_their_eV_above_it_on_the_structures_mesh": [["Ni to 2 Al and 2 Ni; N to 1 Al; Cl to 1 Ni", 0.0], ["Ni to 2 Al and 2 Ni; N to 1 Al; Cl to 1 Al", 0.15], ["Ni to 2 Al and 1 Ni; N to 1 Al; Cl to 1 Al", 0.27]], "structure_Å": "Ni1 0.00 0.00 1.64; C2 5.05 -2.03 3.00; H3 5.82 -2.64 2.51; H4 5.16 -0.99 2.68; H5 5.17 -2.09 4.10; N6 3.71 -2.53 2.62; C7 3.56 -3.90 3.15; H8 3.63 -3.90 4.25; H9 4.37 -4.52 2.73; H10 2.61 -4.35 2.83; C11 2.71 -1.59 3.21; H12 2.71 -0.68 2.58; H13 3.05 -1.32 4.22; C14 1.30 -2.17 3.27; H15 1.08 -2.75 2.36; H16 1.19 -2.84 4.15; N17 0.25 -1.11 3.35; C18 -1.05 -1.79 3.56; H19 -1.85 -1.04 3.55; H20 -1.22 -2.51 2.75; H21 -1.05 -2.32 4.53; C22 0.51 -0.21 4.50; H23 1.41 0.39 4.32; H24 -0.34 0.47 4.62; H25 0.64 -0.80 5.43; Cl26 -1.19 1.76 2.34; Al(s) 1.36 0.82 -0.06; Al(s) -1.17 -0.96 -0.10; Ni(s) -1.08 1.62 0.00; Ni(s) 1.24 -1.67 -0.14; Al(s) 3.60 -2.53 0.34"}, "doubts": ["Some of these results are doubtful; see the notes after them."], "notes_on_the_results": {"doubts": ["In DFT 4 of its 7 starts didn't stay whole, and the lowest of those became Ni(tmeda)* + Cl*, so this minimum may be a high and short-lived one, whose energy is no guide to how strongly the face binds it."]}, "run_times": ["a search for a fragment's poses with the learned potential PET-MAD (138 atoms): 1,000 s on 16 vCPUs (AMD EPYC).", "relaxations with a learned potential, and not DFT (138 atoms): 27 s on one shared H100.", "rev-vdW-DF2 relaxation of a slab, 8 runs (112 to 138 atoms): 39 to 1,192 s each on 16 vCPUs (AMD EPYC, Intel Xeon).", "rev-vdW-DF2 single point on a slab, with a search for lower electronic states, 3 runs (112 to 138 atoms): 30 to 376 s each on 16 vCPUs (AMD EPYC).", "r²SCAN+rVV10 single point on a slab, with a search for lower electronic states, 2 runs (112 to 138 atoms): 181 to 309 s each on 16 vCPUs (AMD EPYC).", "optB88-vdW single point on a slab, with a search for lower electronic states, 2 runs (112 to 138 atoms): 49 to 85 s each on 16 vCPUs (AMD EPYC).", "RPBE single point on a slab, with a search for lower electronic states, 2 runs (112 to 138 atoms): 39 to 94 s each on 16 vCPUs (AMD EPYC, Intel Xeon).", "rev-vdW-DF2 force constants of an adsorbate by finite differences in the DFT code, 5 runs (138 atoms): 782 to 1,346 s each on 16 vCPUs (AMD EPYC, Intel Xeon)."]}